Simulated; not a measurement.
{"formula": "Er", "space_group": "P6_3/mmc", "property": "relaxed structure and ground state", "method": {"name": "PBE+D3", "program": "our DFT code", "in_general": "The crystal is relaxed with density functional theory in our DFT code, a plane-wave PAW code, using PBE+D3, with spin. That is PBE, a GGA functional, with the D3(BJ) correction for dispersion forces. DFT starts from a learned potential's guess (PET-MAD or PET-OMat) where that lies near the starting structure, and from the starting structure too where the guess goes far. A few collinear magnetic orders are tried wherever a moment survives, and the relaxation keeps the starting symmetry unless such an order lowers it. All this is at 0 K, for perfectly ordered crystals, without zero-point energy, spin–orbit coupling or a Hubbard U.", "caveats": ["Holding 4f in the core can leave false steps in formation energy against La and Lu, which keep it in the valence. We haven't measured them in PBE+D3. A frozen 4f shell overstates the lanthanides' contraction. In our r²SCAN tests against measured cells, insulators' volumes were typically 2% too large with Pr or Nd and 1 to 2% too small with Dy to Tm, against 0.5% too large with Y, La or Lu.", "Our PAW files hold the 4f electrons of Er in the core, as those of a trivalent ion, so its 4f moments and levels are left out unless a method treats that shell by name."]}, "notes": ["Er is calculated as trivalent, with its 4f electrons held in the core, so their moment and levels are left out. Its PAW file is pslibrary's, regenerated by Quantum ESPRESSO 7.5's atomic code with an added f projector that was set by agreement with VASP.", "Holding 4f in the core can leave false steps in formation energy against La and Lu, which keep it in the valence. We haven't measured them in PBE+D3. A frozen 4f shell overstates the lanthanides' contraction. In our r²SCAN tests against measured cells, insulators' volumes were typically 2% too large with Pr or Nd and 1 to 2% too small with Dy to Tm, against 0.5% too large with Y, La or Lu."], "values": {"volume_Å3_per_atom": 29.65, "density_g_per_cm3": 9.37, "formation_energy_eV_per_atom": 0.0, "band_gap_eV": 0.0, "magnetic_order_without_4f_moments": "none"}, "structure": {"cell": {"a": 3.534, "c": 5.483}, "sites": [["Er", "2c", "1/3", "2/3", 0.25]], "relaxed_in": "PBE+D3", "starting_structure": "a measured one from the Crystallography Open Database", "before_relaxation": {"space_group": "P6_3/mmc", "cell": {"a": 3.559, "c": 5.587}, "sites": [["Er", "2c", "1/3", "2/3", 0.25]]}}, "measured": ["Measured at an unlisted temperature: a = 3.559 Å and c = 5.587 Å (Spedding et al., Acta Crystallographica, 1956; COD 9010995). The relaxed volume is 3.2% smaller."], "notes_on_the_results": {"notes": ["Relaxed Er: space group P6_3/mmc, 2 atoms in the primitive cell, 29.65 Å³ per atom, 9.37 g/cm³", "Neighbours: Er has 12 Er (6 at 3.42 and 6 at 3.53 Å) [anticuboctahedron].", "Formation energy: 0.000 eV per atom, from hcp Er (space group P6_3/mmc).", "Magnetism: no moments. No lower state came from starting with parallel or opposed spins. Er's 4f moment is left out, since its 4f electrons are held in the core.", "Band gap (PBE+D3): none, so it is a metal. The density of states at the Fermi level, averaged over about 0.1 eV, is 1.66 per eV per atom."]}, "run_times": {"this_calculation": ["Our DFT code, PBE+D3 single point, 6 runs: from 1 s (2 atoms, 196 k-points, spin-polarised) to 11 s (4 atoms, 576 k-points, spin-polarised, light settings) on 4 vCPUs (AMD EPYC), summing to 31 s.", "Our DFT code, PBE+D3 relaxation, 2 runs (2 atoms, 4 steps): 5 s (1,764 k-points) and 9 s (4,332 k-points) on 4 vCPUs (AMD EPYC).", "Our DFT code, PBE+D3 single point with band energies (2 atoms, 847 k-points, bands at 300 k-points): 2 s on 4 vCPUs (AMD EPYC).", "s-dftd3, D3 dispersion energies at several volumes (2 atoms): 1 s on 4 vCPUs (Intel Xeon).", "Together these used 3.2 vCPU-minutes."]}}